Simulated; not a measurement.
{"series": "Binding of Cl⁻, to give Fe(II) with n × chloride, at a net charge of +2 − n", "what_changes": "the number of ligands, n", "about": "These values are gathered from the members' own records, and the series may have further members that aren't given here. A pair of members is compared in the methods that have both. The methods disagree on it if two put it in opposite orders, each by more than any stated margin, and it's otherwise too close to tell if one is within that margin. Signs are counted likewise. A percentage is null where the mean size is within the margin. Agreement between methods doesn't show that they're right.", "quantities": [{"quantity": "log₁₀ K of binding, with 12 outer waters", "methods_and_checks": ["Single points in def2-TZVPD and SMD water, with any CCSD(T) in a local approximation (DLPNO) and near its basis limit, on B3LYP-D4's structures and vibrations of the lowest forms that a learned potential proposed, at 25 °C. Any CCSD(T) has ωB97M-V's outer waters. All methods share their arrangements, which scatter by about 6 kJ/mol a solute, so small differences between members may be chance. Against 553 binding constants that were measured, or follow from measured constants, ωB97M-V's values with 12 outer waters were 2.5 powers of ten off on average (50% of their mean size), with a mean error of +1.8. The other methods' average misses were: PBE0-D3(BJ) 3.3, r²SCAN-D4 2.9, CCSD(T) 2.5 (on 131). Between like-charged cases that differ only in the ion or the ligand, the 2741 changes were off by 67% of their measured mean size, and 92% of the 1754 of a power of ten or more had the right sign. Within one oxidation state, the 2708 changes were off by 67% of their measured mean size, and 92% of the 1736 of a power of ten or more had the right sign. The check of ωB97M-V, whose marks were 2 powers of ten, 50% and 85%, was missed."], "members": [{"member": "n = 1", "note": "[Fe(H₂O)₆]²⁺ + Cl⁻ ⇌ [FeCl(H₂O)₅]⁺ + H₂O.", "ωB97M-V": -0.9, "PBE0-D3(BJ)": -0.7, "r²SCAN-D4": -0.7}, {"member": "n = 2", "note": "[FeCl(H₂O)₅]⁺ + Cl⁻ ⇌ [FeCl₂(H₂O)₄] + H₂O.", "ωB97M-V": 0.5, "PBE0-D3(BJ)": 0.8, "r²SCAN-D4": 0.6}, {"member": "n = 3", "note": "[FeCl₂(H₂O)₄] + Cl⁻ ⇌ [FeCl₃(H₂O)₃]⁻ + H₂O.", "ωB97M-V": -1.9, "PBE0-D3(BJ)": -2.1, "r²SCAN-D4": -2.1}, {"member": "n = 4", "note": "[FeCl₃(H₂O)₃]⁻ + Cl⁻ ⇌ [FeCl₄]²⁻ + 3 H₂O.", "ωB97M-V": -6.5, "PBE0-D3(BJ)": -2.8, "r²SCAN-D4": -5.3}], "agreement": {"margin": 0.5, "all methods": {"on_each_member's_sign": {"agree": 3, "disagree": 0, "too_close_to_tell": 1}, "on_each_pair's_order": {"agree": 6, "disagree": 0}}, "PBE0-D3(BJ) against ωB97M-V": {"on_each_member's_sign": {"agree": 3, "disagree": 0, "too_close_to_tell": 1}, "on_each_pair's_order": {"agree": 6, "disagree": 0}, "mean_difference": 1.0, "mean_absolute_difference_as_percent_of_the_mean_size": 44.9, "mean_absolute_difference_in_changes_between_members_as_percent_of_their_mean_size": 53.6}, "r²SCAN-D4 against ωB97M-V": {"on_each_member's_sign": {"agree": 3, "disagree": 0, "too_close_to_tell": 1}, "on_each_pair's_order": {"agree": 6, "disagree": 0}, "mean_difference": 0.325, "mean_absolute_difference_as_percent_of_the_mean_size": 17.3, "mean_absolute_difference_in_changes_between_members_as_percent_of_their_mean_size": 19.5}}}, {"quantity": "log₁₀ K of binding, with no outer waters", "methods_and_checks": ["Single points in def2-TZVPD and SMD water, with any CCSD(T) in a local approximation (DLPNO) and near its basis limit, on B3LYP-D4's structures and vibrations of the lowest forms that a learned potential proposed, at 25 °C. Each species' form was chosen by ωB97M-V, allowing for outer waters, and so needn't be its lowest without them, or in another method. Against 553 binding constants that were measured, or follow from measured constants, ωB97M-V's values with no outer waters were 9.3 powers of ten off on average (185% of their mean size), with a mean error of +9.3. The other methods' average misses were: PBE0-D3(BJ) 10.0, r²SCAN-D4 10.1, LC-ωPBE-D3(BJ) 10.4, CCSD(T) 9.1 (on 188). Between like-charged cases that differ only in the ion or the ligand, the 2741 changes were off by 121% of their measured mean size, and 93% of the 1754 of a power of ten or more had the right sign. Within one oxidation state, the 2708 changes were off by 120% of their measured mean size, and 93% of the 1736 of a power of ten or more had the right sign. The check of ωB97M-V, whose marks were 2 powers of ten, 50% and 85%, was missed."], "members": [{"member": "n = 1", "note": "[Fe(H₂O)₆]²⁺ + Cl⁻ ⇌ [FeCl(H₂O)₅]⁺ + H₂O.", "ωB97M-V": 7.8, "PBE0-D3(BJ)": 8.2, "r²SCAN-D4": 8.8, "LC-ωPBE-D3(BJ)": 8.3}, {"member": "n = 2", "note": "[FeCl(H₂O)₅]⁺ + Cl⁻ ⇌ [FeCl₂(H₂O)₄] + H₂O.", "ωB97M-V": 5.2, "PBE0-D3(BJ)": 5.7, "r²SCAN-D4": 5.8, "LC-ωPBE-D3(BJ)": 5.7}, {"member": "n = 3", "note": "[FeCl₂(H₂O)₄] + Cl⁻ ⇌ [FeCl₃(H₂O)₂]⁻ + 2 H₂O.", "ωB97M-V": 7.0, "PBE0-D3(BJ)": 8.4, "r²SCAN-D4": 8.0, "LC-ωPBE-D3(BJ)": 8.7}, {"member": "n = 4", "note": "[FeCl₃(H₂O)₂]⁻ + Cl⁻ ⇌ [FeCl₄]²⁻ + 2 H₂O.", "ωB97M-V": 5.2, "PBE0-D3(BJ)": 6.5, "r²SCAN-D4": 5.9, "LC-ωPBE-D3(BJ)": 6.9}], "agreement": {"margin": 0.5, "all methods": {"on_each_member's_sign": {"agree": 4, "disagree": 0}, "on_each_pair's_order": {"agree": 4, "disagree": 0, "too_close_to_tell": 2}}, "PBE0-D3(BJ) against ωB97M-V": {"on_each_member's_sign": {"agree": 4, "disagree": 0}, "on_each_pair's_order": {"agree": 4, "disagree": 0, "too_close_to_tell": 2}, "mean_difference": 0.9, "mean_absolute_difference_as_percent_of_the_mean_size": 14.3, "mean_absolute_difference_in_changes_between_members_as_percent_of_their_mean_size": 39.6}, "r²SCAN-D4 against ωB97M-V": {"on_each_member's_sign": {"agree": 4, "disagree": 0}, "on_each_pair's_order": {"agree": 5, "disagree": 0, "too_close_to_tell": 1}, "mean_difference": 0.825, "mean_absolute_difference_as_percent_of_the_mean_size": 13.1, "mean_absolute_difference_in_changes_between_members_as_percent_of_their_mean_size": 15.6}, "LC-ωPBE-D3(BJ) against ωB97M-V": {"on_each_member's_sign": {"agree": 4, "disagree": 0}, "on_each_pair's_order": {"agree": 4, "disagree": 0, "too_close_to_tell": 2}, "mean_difference": 1.1, "mean_absolute_difference_as_percent_of_the_mean_size": 17.5, "mean_absolute_difference_in_changes_between_members_as_percent_of_their_mean_size": 50.0}}}, {"quantity": "the product's shortest bond from the centre to that ligand, in Å", "methods_and_checks": ["B3LYP-D4 in C-PCM water, with no outer waters. Each species' form was chosen by ωB97M-V, allowing for outer waters, and so needn't be its lowest without them, or in another method."], "members": [{"member": "n = 1", "note": "In [FeCl(H₂O)₅]⁺.", "B3LYP-D4": 2.354}, {"member": "n = 2", "note": "In [FeCl₂(H₂O)₄].", "B3LYP-D4": 2.38}, {"member": "n = 3", "note": "In [FeCl₃(H₂O)₂]⁻.", "B3LYP-D4": 2.318}, {"member": "n = 4", "note": "In [FeCl₄]²⁻.", "B3LYP-D4": 2.357}]}]}